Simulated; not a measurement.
{"compound": "SnBr4", "formula": "Br4Sn", "g_per_mol": 438.3, "ligands_with_charges_guessed_from_their_bond_lengths": {"Br": "[Br-], bound by 1 Br"}, "crystal": "The start is a measured structure (Brand and Sackmann, 1963, Acta Crystallographica (1,1948-23,1967) 16 446; COD 2310751). As it's used here, it's in P2_1/c and is made of molecules, with 4 Br4Sn in a primitive cell.", "method": "Plane-wave PAW DFT in VASP 6.6.1, at 520 eV, without spin–orbit coupling. rev-vdW-DF2 relaxed the crystal, with its cell and in its starting symmetry unless a mode at Γ proved clearly unstable, and the free molecule. r²SCAN-D4, r²SCAN+rVV10 and, in all but the dearest crystals, PBE0-D4 are single points on those structures. The compound is taken to stay this crystal and to evaporate whole: melting, other crystal forms, the loss of a ligand and decomposition weren't calculated, so a value doesn't show that it can be sublimed. Each molecule is in a cube that keeps it over 9 Å from its images, with a dipole correction. The crystal's k-mesh is 3×2×2 for its energies, in a primitive cell of 6.9×10.3×10.4 Å. PBE0's exact exchange is cut off at 7 Å in both phases. No larger or smaller molecule was tried in the vapour. Every method shares rev-vdW-DF2's harmonic vibrations. The crystal has no thermal expansion or disorder, which overstates the entropy of sublimation and the pressure. The gas is ideal, with one conformer and any mirror image. Above its melting point the real pressure is the liquid's, which is lower. The vibrations come from finite differences, of 0.015 Å in the gas and 0.015 Å in the crystal, in a cell of 40 atoms at one k-point, with Phonopy and no dipole–dipole correction. Imaginary modes count as real, and none as under 8 cm⁻¹.", "known_errors": ["In a check against measurements, rev-vdW-DF2 met our marks for enthalpies and temperatures, but missed our mark for changes between like compounds. They're mostly halides, carbonyls, cyclopentadienyls and β-diketonates, with no amide or alkoxide. Some vibrations, single points and gases' shapes were redone after its first scores.", "On 69 measured crystals the enthalpy's mean error was 13% in rev-vdW-DF2, 13% in r²SCAN-D4, 19% in r²SCAN+rVV10 and 11% in PBE0-D4, with biases of +8%, +3%, +17% and +3%. Part of that is the measurements', as two of one compound differ by 13% on average, in the 39 that have several. In rev-vdW-DF2 the change between 92 like pairs was off by 14 kJ/mol (81% of its mean size), with the right sign in 40 of the 53 changes of 10 kJ/mol or more.", "On 29, the kelvins at which a measured pressure is reached were off by 8%, 12%, 8% and 12%, in that order of methods, and the pressures by a mean 1.0, 1.6, 1.0 and 1.7 powers of ten. For the 16 metal-organics, hypothetical packings included, log10 of the calculated pressure over the measured one averaged +1.2, +1.9, +0.1 and +2.4, and 9 M(acac)3's entropies of sublimation were 12 to 20% too high, which r²SCAN+rVV10's high enthalpies offset.", "Hypothetical packings were off by 24% in 25 enthalpies and 15% in 6 temperatures, in rev-vdW-DF2. The worst temperature, ZrBr4's, was off by -44%.", "A second DFT program, our DFT code, repeated 44 early crystals' static energies on the same structures. It differed by a mean 1.5% in r²SCAN+rVV10, but was always lower in rev-vdW-DF2: by 4 to 7% for compounds with carbon, and by up to 18% for halides.", "In small crystals, 680 eV (six tested) or finer grids (five) moved the static energies by 0.6% at most. Another 3 Å on the least vacuum and the mesh's least repeat (eleven) moved them by up to 0.3%, or 2% in SbI3. A larger cell for the vibrations moved six crystals' entropies by up to 1.6%, and their lowest optical modes by up to 7%, but in 39 whose first cell had forces of over 0.04 eV/Å it moved the entropy by up to 6%, and in 17 of those a low mode by 10 to 58%. ", "For a random 30 early molecules of over 35 atoms, a longer search of the gas's shapes, from another seed, gained at most 0.6 kJ/mol (0.3% of the static energy). "], "spin": {"net_unpaired_electrons": "0", "about": "No other spin of the crystal's own molecule was calculated."}, "sublimation": [{"change": "SnBr4, crystal → SnBr4, gas", "static_energy_kJ_per_mol": {"rev-vdW-DF2": 67.2, "r²SCAN-D4": 56.2, "r²SCAN+rVV10": 65.3, "PBE0-D4": 75.0, "range": "18.8 kJ/mol, 29% of their mean size"}, "enthalpy_at_298_K_kJ_per_mol": {"rev-vdW-DF2": 62.2, "r²SCAN-D4": 51.3, "r²SCAN+rVV10": 60.3, "PBE0-D4": 70.0, "range": "18.7 kJ/mol, 31% of their mean size"}, "entropy_at_298_K_and_1_bar_J_per_mol_K": 160, "zero_point_change_kJ_per_mol": -1.2}], "vapour_pressure_over_the_crystal": {"°C": [-25, 25, 75], "log10_Pa": {"rev-vdW-DF2": [0.3, 2.5, 4.0], "r²SCAN-D4": [2.6, 4.4, 5.7], "r²SCAN+rVV10": [0.7, 2.8, 4.3], "PBE0-D4": [-1.4, 1.1, 2.9], "range": [4.0, 3.3, 2.8]}, "K_at_which_it_is_133_Pa_(1_Torr)": {"rev-vdW-DF2": 289, "r²SCAN-D4": 238, "r²SCAN+rVV10": 280, "PBE0-D4": 325, "range": "87 K, 31% of their mean size"}}, "parts_of_the_first_static_energy_kJ_per_mol": {"parting_the_rigid_molecules_in_rev-vdW-DF2": 67.4, "their_relaxing_in_the_gas_in_rev-vdW-DF2": -0.2, "the_D4_term_of_r²SCAN-D4": 36.2, "the_D4_term_of_PBE0-D4": 84.2}, "in_rev-vdW-DF2": {"mean_bonds_Å": {"measured": {"Sn–Br": 2.404}, "relaxed_crystal": {"Sn–Br": 2.482}, "gas": {"Sn–Br": 2.475}}, "crystal": {"density_g_per_cm3": 4.021, "short_contacts_between_molecules_Å": {"Br···Br": 3.85, "Sn···Br": 4.19}, "lowest_optical_modes_at_Γ_cm-1": "21 25 25 27 29 30 31 33 34 34 34 36", "space_group": "P2_1/c", "hall_symbol": "-P 2ybc", "cell_Å_and_degrees": [10.27, 6.934, 10.385, 90.0, 101.788, 90.0], "fractional_sites": "Sn 0.7464 0.0802 0.3698; Br 0.5536 0.0772 0.1813; Br 0.9366 0.9121 0.3047; Br 0.6872 0.9079 0.5589; Br 0.8128 0.4170 0.4318"}, "gas": {"SnBr4": {"search": "The learned potential OrbMol-v2 relaxed 8 shaken starts, with any groups turned, and no other isomer tried. DFT relaxed the shape that it has in the crystal's start, and the potential's lowest. They ended within 0.3 kJ/mol.", "ligand_atoms_at_bonding_distance": "Sn has 4 Br", "dipole_D": 0.0, "symmetry_within_0.3_Å": {"symmetry_number": 12}, "lowest_modes_cm-1": "54 54 78 78 78 202 262 262 262", "structure_Å": "Sn 0.000 0.000 0.000; Br 1.412 1.203 -1.638; Br -1.414 -1.651 -1.184; Br -1.444 1.619 1.191; Br 1.446 -1.172 1.632"}}}, "run_times": ["r²SCAN single point on a molecule, to choose its spin, in VASP (5 atoms): 41 s on 16 vCPUs (Intel Xeon).", "rev-vdW-DF2 relaxation of a crystal and its cell in VASP (20 atoms): 345 s on 16 vCPUs (AMD EPYC).", "rev-vdW-DF2 force constants of a crystal by finite differences in VASP (40 atoms): 1,038 s on 16 vCPUs (AMD EPYC).", "phonons and free energies from the force constants, in Phonopy (20 atoms): 3 s on 4 vCPUs (AMD EPYC).", "single points on a crystal, up to r²SCAN+rVV10, in VASP (20 atoms): 204 s on 16 vCPUs (AMD EPYC).", "single points on a crystal, up to PBE0, in VASP (20 atoms): 1,320 s on 16 vCPUs (AMD EPYC).", "rev-vdW-DF2 single point on a molecule in its crystal's shape, in VASP (5 atoms): 54 s on 16 vCPUs (AMD EPYC).", "a search of a molecule's shapes, with the learned potential OrbMol-v2 (5 atoms): 11 s on 8 vCPUs (AMD EPYC).", "rev-vdW-DF2 relaxation of a molecule in VASP, 2 runs (5 atoms): 83 to 204 s each on 16 vCPUs (AMD EPYC).", "rev-vdW-DF2 force constants of a molecule by finite differences in VASP (5 atoms): 381 s on 16 vCPUs (Intel Xeon).", "single points on a molecule, up to r²SCAN+rVV10, in VASP (5 atoms): 141 s on 16 vCPUs (AMD EPYC).", "single points on a molecule, up to PBE0, in VASP (5 atoms): 58 s on 16 vCPUs (AMD EPYC)."]}